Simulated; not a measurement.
{"formula": "Y4IrTe2S", "space_group": "P2/m", "property": "relaxed structure and formation energy", "method": {"name": "r²SCAN+rVV10", "program": "dft"}, "notes": ["A learned potential took the relaxation's first steps, and DFT finished it. No distortion of lower symmetry was looked for, except any that an order of spins or orbitals brings, so the crystal may be unstable against one.", "The values with spin–orbit coupling rest on a further run, with no atom moved. All the others leave it out.", "The hull is built from a list of measured and predicted phases of these elements, in the same method. Most of those were relaxed by a learned potential and then loosely by DFT, which in a few left the potential's cell as it was.", "In our tests the cohesive energies of 22 transition metals missed by 0.4 eV per atom on average, and a compound carries its elements' errors in proportion.", "The states at the Fermi level are averaged over about 0.1 eV.", "A label such as Y1 counts that element's sites, in the structure's order.", "Our list of phases has no other structure of this formula, so none was compared."], "structure": {"cell": {"a": 7.254, "b": 4.084, "c": 7.419, "beta": 108.7}, "sites": [["Y", "2m", 0.2554, 0, 0.7871], ["Y", "2n", 0.224, 0.5, 0.2052], ["Ir", "1a", 0, 0, 0], ["Te", "1f", 0, 0.5, 0.5], ["Te", "1g", 0.5, 0, 0.5], ["S", "1e", 0.5, 0.5, 0]], "relaxed_in": "r²SCAN+rVV10", "before_relaxation": {"source": "a calculated one from the Alexandria database", "space_group": "P2/m", "cell": {"a": 7.311, "b": 4.114, "c": 7.461, "beta": 108.48}, "sites": [["Y", "2m", 0.2561, 0, 0.7886], ["Y", "2n", 0.2259, 0.5, 0.2057], ["Ir", "1a", 0, 0, 0], ["Te", "1f", 0, 0.5, 0.5], ["Te", "1g", 0.5, 0, 0.5], ["S", "1e", 0.5, 0.5, 0]]}}, "values": {"formation_energy_eV_per_atom": -1.586, "energy_above_hull_meV_per_atom": 37, "cohesive_energy_eV_per_atom": 5.72, "band_gap_eV": 0.0, "states_at_fermi_level_per_eV_per_atom": 0.57, "unenhanced_sommerfeld_coefficient_mJ_per_K2_per_mol_of_atoms": 1.34, "density_g_per_cm3": 6.66, "volume_Å3_per_atom": 26.02, "magnetic_order": "none", "formation_energy_with_spin_orbit_eV_per_atom": -1.58, "band_gap_with_spin_orbit_eV": 0.0, "states_at_fermi_level_with_spin_orbit_per_eV_per_atom": 0.5, "dimensions_of_bonding": 3, "is_polar": false, "nearest_neighbours_Å": {"Y–Ir": 2.75, "Y–S": 2.83, "Y–Te": 3.1}, "neighbours": {"Y1": "1 Ir at 2.79 Å, 2 S at 2.83 Å and 3 Te (2 at 3.10 and 1 at 3.18 Å)", "Y2": "2 Ir at 2.75 Å, 1 S at 2.88 Å, 3 Te (1 at 3.11 and 2 at 3.19 Å) and 3 Y (1 at 3.67 and 2 at 3.78 Å)", "Ir": "6 Y (4 at 2.75 and 2 at 2.79 Å) [octahedron, angles 84 to 96°]", "Te1": "6 Y (4 at 3.10 and 2 at 3.11 Å)", "Te2": "6 Y (2 at 3.18 and 4 at 3.19 Å)", "S": "6 Y (4 at 2.83 and 2 at 2.88 Å)"}, "lowest_mixture_of_other_formulas": [{"formula": "Y6IrTe5", "space_group": "C2/m", "share_of_atoms": 0.6, "formation_energy_eV_per_atom": -1.528, "structure_is_by_analogy": true}, {"formula": "Y6IrS5", "space_group": "C2/m", "share_of_atoms": 0.3, "formation_energy_eV_per_atom": -2.071, "structure_is_from": "Alexandria"}, {"formula": "YIr", "space_group": "Pm-3m", "share_of_atoms": 0.1, "formation_energy_eV_per_atom": -0.84, "structure_is_from": "the Materials Project"}], "energy_above_that_mixture_meV_per_atom": 37}, "notes_on_the_results": {"notes": ["Through its 3 Te and 2 S, Y1 shares edges with 8 Y, and corners with 9 Y (Y–S/Te–Y 81 to 180°). Through its 3 Te and 1 S, Y2 shares edges with 5 Y, and corners with 10 Y (Y–S/Te–Y 80 to 180°). That count leaves out Ir.", "The formation energy is relative to hcp Y (ferromagnetic in r²SCAN+rVV10, unlike the real metal; the moments lower that metal by about 40 meV per Y atom), fcc Ir, trigonal Te and orthorhombic S₈.", "No lower state came from starting with parallel or opposed spins."], "on_the_method": {"known_error": "On compounds with a large volume per atom in our tests, it missed measured formation enthalpies by 0.06 eV per atom and volumes by 1.7% on average. Its competing phases and elements may have used any of our builds. Put on one zero, their energies agreed within 0.13 meV per atom in nine of ten, but about one magnetic run in fifty ended in another state."}}, "run_times": {"relaxation_and_ground_state": ["The learned potential PET-MAD, first guess at the structure, which DFT may not use (8 atoms): 10 s on 4 vCPUs (AMD EPYC).", "r²SCAN+rVV10 single point, 3 runs (8 atoms): from 12 s (160 k-points, light settings) to 16 s (48 k-points, spin-polarised) on 4 vCPUs (AMD EPYC), summing to 43 s.", "r²SCAN+rVV10 single point, 9 runs: from 8 s (8 atoms, 144 k-points, spin-polarised, light settings) to 27 s (16 atoms, 80 k-points, spin-polarised, light settings) on 16 vCPUs (AMD EPYC), summing to 1.9 min.", "r²SCAN+rVV10 relaxation (8 atoms, 200 k-points, 6 steps): 12 s on 16 vCPUs (AMD EPYC).", "r²SCAN+rVV10 single point with band energies (8 atoms, 240 k-points, bands at 280 k-points): 11 s on 16 vCPUs (AMD EPYC).", "r²SCAN+rVV10 single point with density of states (8 atoms, 96 k-points, 768-point k-mesh for the density of states): 11 s on 16 vCPUs (AMD EPYC).", "r²SCAN+rVV10+SOC single point with density of states (8 atoms, 96 k-points, 768-point k-mesh for the density of states): 28 s on 16 vCPUs (AMD EPYC).", "Together these used 50 vCPU-minutes."]}}